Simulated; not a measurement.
{"formula": "BaS", "space_group": "Fm-3m", "property": "the electronic and static permittivities, Born charges and optical vibrations at Γ", "method": {"name": "the dielectric response, starting from the crystal as relaxed in HSE06+D3", "program": "our DFT code", "run_in": "HSE06+D3", "as_run": ["Our DFT code calculated the response to a field and the vibrations at Γ by perturbation theory in HSE06+D3, for the relaxed crystal."], "by_quantity": ["birefringence: HSE06+D3, of the electrons alone, at long wavelengths; in size", "refractive index: HSE06+D3, of the electrons alone, at long wavelengths"], "in_general": "Perturbation theory gives the electronic permittivity and, except in most magnets, the Born charges. Where it can't take the ground state's functional, another stands in. Harmonic vibrations give the ions' part. Against measurements, r²SCAN's electronic permittivity was typically 5% off (HSE06's 2%), at worst 31% high or 66% low, and the top frequency 3%. Across 120 crystals, r²SCAN's static permittivity was typically 4% off below 20, and 21% above. Our DFT code gives the electrons' response and force constants. A repeat uses VASP. Our own scripts take slopes where runs give only forces or Berry phases, impose symmetry and sum rules, find the modes, and apply Gonze and Lee's formulas."}, "notes": ["Our DFT code calculated the response to a field and the vibrations at Γ by perturbation theory in HSE06+D3, for the relaxed crystal."], "structure": {"cell": {"a": 6.312}, "sites": [["Ba", "4a", 0, 0, 0], ["S", "4b", 0.5, 0.5, 0.5]], "relaxed_in": "HSE06+D3", "starting_structure": "a measured one from the Crystallography Open Database"}, "values": {"electronic_permittivity": 4.37, "static_permittivity": 12.3, "refractive_index": 2.09, "birefringence": 0, "lowest_optical_vibration_at_Γ_in_cm⁻¹": 158, "highest_vibration_at_Γ_without_the_longitudinal_shift_in_cm⁻¹": 158, "highest_vibration_at_Γ_with_the_longitudinal_shift_in_cm⁻¹": 265}, "notes_on_the_results": {"notes": ["Electronic permittivity ε∞, with the ions held: 4.37. Well below the gap and above the vibrations, the mean gives a refractive index of 2.090.", "Born charges in e, as means over directions: Ba +2.56, S −2.56.", "Static permittivity, with the ions free and the cell held: 12.3. The ions' part comes from the vibration at 158 cm⁻¹, whose kinetic energy is 81% S and 19% Ba.", "Optical vibrations at Γ, without the longitudinal shift, in cm⁻¹: 158* (×3). Those marked * are infrared-active. With the field that a long polar wave brings, the highest frequency in any direction is 265 cm⁻¹."]}, "run_times": {"this_calculation": ["Our DFT code, HSE06+D3 DFPT Γ-point phonons with their ground state (2 atoms, 6×6×6 k-mesh): 20 s on 16 vCPUs (Intel Xeon).", "Our DFT code, HSE06 single point (2 atoms, 4×4×4 k-mesh): 7 s on 16 vCPUs (Intel Xeon).", "Our DFT code, HSE06 DFPT permittivity and Born charges with their ground state (2 atoms, 4×4×4 k-mesh, 6×6×6 k-mesh for the field's response in a reduced basis, 3×3×3 k-mesh for the exact exchange in that response): 24 s on 16 vCPUs (Intel Xeon).", "Together these used 14 vCPU-minutes."]}}